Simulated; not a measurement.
{"formula": "KMn2Cl6", "space_group": "C2/m", "property": "refractive index and optical absorption", "method": {"name": "r²SCAN+U+rVV10 by independent particles, moved to HSE06's gap, without excitons, local fields, phonons or spin–orbit coupling", "program": "dft", "known_error": "We have no test on magnets, and in our tests on 54 other crystals with direct gaps over 1.2 eV, it missed the refractive index measured below the gap by 3% on average."}, "notes": ["Those differ slightly, which adds to the error of any difference between the runs, and can by itself fail a check.", "HSE06 can hold up moments and open a false gap in a compound that is really a metal, as many with one d electron or a mixed valence are.", "The onsets share the error of HSE06's gap. We have no test on such magnets, and in our tests on 44 magnetic insulators of 3d metals HSE06 missed the measured gap by 0.7 eV on average.", "Coordinates of k are in the reciprocal axes of the conventional cell.", "The remaining notes are on the crystal's structure and ground state.", "In our tests on five chlorides and bromides, the gap in r²SCAN with a U was up to 1.5 eV too narrow.", "r²SCAN+U+rVV10 can choose the wrong magnetic order, or give one to a crystal that really has none."], "caution": "Some of these results are doubtful; see the notes after them.", "values": {"refractive_index_at_long_wavelengths": 2.46, "electronic_permittivity": 6.07, "refractive_index_at_589_nm": 1.92, "refractive_index_at_589_nm_by_polarisation": {"at 36° from a": 1.74, "at 33° from c": 1.71, "along b": 2.31}, "birefringence_at_long_wavelengths": 1.426, "birefringence_at_589_nm": 0.598, "abbe_number": null, "onset_of_direct_absorption_at_1_per_μm_eV": 0.7, "onset_above_band_gap_eV": 0.09, "onset_of_direct_absorption_at_10_per_μm_eV": 0.71, "direct_absorption_at_589_nm_per_μm": 11, "efficiency_of_an_ideal_solar_cell_0.5_μm_thick_by_direct_absorption_percent": 13.8}, "structure": {"cell": {"a": 6.601, "b": 10.776, "c": 6.721, "beta": 92.99}, "sites": [["K", "2a", 0, 0, 0], ["Mn", "4h", 0, 0.3277, 0.5], ["Cl", "4i", 0.374, 0, 0.294], ["Cl", "8j", 0.1854, 0.186, 0.7123]], "relaxed_in": "r²SCAN+U+rVV10 (U = 1.7 eV on Mn)", "starting_structure": "a calculated one from the Alexandria database"}, "ground_state": {"method": "r²SCAN+U+rVV10", "program": "dft", "energy_above_hull_meV_per_atom": 32, "magnetic_order": "ferromagnetic", "kind_of_order_is_decided_in_this_method": false}, "notes_on_the_results": {"notes": ["Every transition is moved up by 0.40 eV, which makes the least direct gap 0.70 eV, as in HSE06. The band gap in HSE06 is 0.60 eV, and without phonons nothing is absorbed between the two.", "The transition across r²SCAN+U+rVV10's least direct gap, at the zone-boundary point k = (0.5, 0.5, −0.5), is weak: its Kane energy 2|p|²/m is 0.06 eV, as a mean over polarisations. No transition at that point up to 3.0 eV higher has a mean Kane energy of 1 eV. But absorption is strong just above that gap, so the transition across the least direct gap doesn't describe the edge.", "Some polarisation reaches 1 per μm at 0.70 eV, and at 1.19 eV all of them do, a spread of 0.49 eV. The first polarisation lies along b and the last nearly perpendicular to the ab plane, 90° apart.", "Up to 8 eV, the mean ε₂, smoothed by 0.1 eV, has peaks of 9.6 at 0.8 eV, 1.7 at 1.9 eV, 2.9 at 2.8 eV and 1.8 at 6.1 eV.", "Light of 589 nm lies above the direct gap, so the index there is the real part of a complex one, which we haven't tested and which can change fast with the wavelength. The mean index rises by 0.3222 from 656 to 486 nm, for an Abbe number of 2.8, which doesn't count, since the crystal absorbs at or near those wavelengths.", "Sunlight (AM1.5G) offers 62.0 mA/cm² above the band gap of 0.60 eV, of which a film 500 nm thick on a mirror, with no reflection at its front, absorbs 45.6 by direct transitions. With only the radiative loss of a perfect absorber with that gap, a film's efficiency would be 13.8%. That is as uncertain as the absorption near the edge.", "The shift exceeds the gap that it corrects, so the strength of the absorption near the edge is uncertain. Where that absorption is strong, the index is uncertain too, even at long wavelengths. In a magnet one shift for all transitions is crude, and those within an ion's own shell, which colour many such crystals, are missing.", "The remaining notes are on the crystal's structure and ground state.", "The crystal's relaxation began in space group P-31m with 9 atoms in the primitive cell, and didn't keep that symmetry.", "The magnetic order is undecided, since an order that lay near or below parallel spins in rougher runs has no final run on this structure."]}, "run_times": {"this_property": ["HSE06 single point with band energies, 2 runs (9 atoms, 32 k-points, spin-polarised): 22 s (bands at 5 k-points) and 29 s (bands at 7 k-points) on 16 vCPUs.", "PBEsol+U single point, 2 runs (9 atoms, 12 k-points, spin-polarised): 4 s each on 4 vCPUs (Intel Xeon 6975P-C).", "PBEsol+U search for the lowest filling of the orbitals (9 atoms, 12 k-points, spin-polarised, light settings): 7 s on 4 vCPUs (Intel Xeon 6975P-C).", "HSE06 single point with band energies (9 atoms, 32 k-points, bands at 5 k-points, spin-polarised): 4.7 min on 16 vCPUs (AMD EPYC).", "r²SCAN+U+rVV10 single point with independent-particle optics (9 atoms, 180 k-points, 45-point k-mesh for the optics, 99 bands, k·p interpolation between the k-points, spin-polarised): 22 s on 16 vCPUs (Intel Xeon).", "r²SCAN+U+rVV10 single point with independent-particle optics (9 atoms, 180 k-points, 1 k-point for the optics, 22 empty bands, spin-polarised): 19 s on 16 vCPUs (AMD EPYC).", "Together these used 1.7 vCPU-hours."]}}